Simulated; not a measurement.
{"material": "amorphous Tm₀.₈Si₀.₂O₁.₃₇N₀.₁₅ on 4H-SiC", "family": "amorphous insulators on GaN and silicon carbide", "design": {"channel": "4H-SiC", "host": "Tm", "guest": "Si", "share": 0.2, "nitrogen": 0.1}, "what": "one periodic stack of amorphous Tm₀.₈Si₀.₂O₁.₃₇N₀.₁₅ and 4H-SiC(0001), with two interfaces", "formula": "Tm31C120H24N7O64Si128", "method": "Quenched from the melt with the learned potential PET-MAD, and partly relaxed in r²SCAN (our DFT code) with the channel's inner planes held. The barriers use this stack's line-up, HSE06 edges for the channel, and dielectric-dependent PBE0 edges for the vibrating glass. The channel is two mirrored halves, whose backs are capped with hydrogen and face each other across a gap.", "check_against_measurements": {"summary": "Barriers for holes were compared with 18 photoemission values from three groups, mostly of simple oxides on GaN. A change of insulator within one group's values was 0.63 eV off, against 1.03 eV for predicting no change, but among the metal oxides alone it was hardly better than predicting no change. Barriers for electrons failed the same check (1.6 eV off, no better than no change), and oxynitrides, the interface's own dipole and the other properties are unchecked.", "properties": {"barrier for holes": {"bar": "missed, with an error in a change of 0.63 eV, where 0.5 was allowed and predicting no change gives 1.03", "least_change_taken_as_resolved": "0.65 eV"}}, "failed": {"barrier for electrons": "an error in a change of 1.63 eV, against a bar of 0.50 and 1.60 for predicting no change"}}, "known_limit": "Against 12 measured cases on GaN and SiC, ten of this method's conduction edges were within about 0.8 eV, as often high as low. MgO's was about 3 eV too low, and that of an oxide of Al and Ti 1.5 eV too high. So a change in the barrier for electrons between insulators was no better than predicting none. Where our DFT code holds a lanthanide's 4f shell in the core, it uses pslibrary's PAW files with an added f projector. That projector was set by agreement with VASP, so a repeat in VASP isn't wholly independent.", "caveats": ["The learned potential treated Tm as Lu. DFT has Tm with its 4f shell in the core, so the edges leave out any 4f levels.", "By our own rule, a cell is partly crystallised if its cations' strongest Bragg peak is over half a perfect crystal's. Glassy ones have 0.15 to 0.4 of it, and some lie between.", "The hybrid's gaps of these glasses can miss those of real films by about 2 eV either way. Silica's is 9.9 eV against a measured 8.9 (Afanas'ev and Stesmans, 2000), and MgO's barriers on GaN are 2.3 eV for holes and 0.1 for electrons, against a measured 1.2 and 2.8 (Supardan and colleagues, 2019)."], "quench_ps": 13.8, "partly_crystallised": false, "strongest_bragg_peak_of_the_cations": 0.22, "barriers_ev": {"electrons": 1.478, "holes": 0.512}, "r2scan_gap_at_one_k_point_ev": 1.438, "largest_force_left_ev_angstrom": 0.517, "structure_from_learned_potential": {"lattice_angstrom": [[9.228, 5.328, 0.0], [-9.228, 5.328, 0.0], [0.0, 0.0, 44.351]], "sites_fractional": [["Si", 0.9981, 0.5024, 0.6197], ["Si", 0.1651, 0.8319, 0.6199], ["Si", 0.9934, 0.9979, 0.6188], ["Si", 0.1594, 0.327, 0.6189], ["Si", 0.3281, 0.6625, 0.6178], ["Si", 0.3274, 0.1634, 0.6194], ["Si", 0.5049, 0.5024, 0.619], ["Si", 0.668, 0.8303, 0.6164], ["Si", 0.4985, 0.0047, 0.6178], ["Si", 0.6648, 0.3342, 0.614], ["Si", 0.8297, 0.6685, 0.6156], ["Si", 0.8311, 0.172, 0.619], ["C", 0.1642, 0.6656, 0.6039], ["C", 0.3307, 0.9999, 0.6043], ["C", 0.1628, 0.1637, 0.6042], ["C", 0.3313, 0.4961, 0.6051], ["C", 0.4983, 0.8334, 0.6051], ["C", 0.4957, 0.331, 0.6043], ["C", 0.6643, 0.6661, 0.6014], ["C", 0.8295, 0.0023, 0.6039], ["C", 0.6652, 0.1678, 0.6031], ["C", 0.8324, 0.5006, 0.6034], ["C", 0.9997, 0.8343, 0.604], ["C", 0.9982, 0.3357, 0.6044], ["Si", 0.166, 0.6662, 0.5615], ["Si", 0.3323, 0.9998, 0.5616], ["Si", 0.166, 0.1659, 0.5616], ["Si", 0.3327, 0.4991, 0.5619], ["Si", 0.4994, 0.8332, 0.5615], ["Si", 0.4987, 0.3327, 0.5612], ["Si", 0.666, 0.6667, 0.5601], ["Si", 0.8329, 0.0007, 0.5613], ["Si", 0.6666, 0.1667, 0.5606], ["Si", 0.8336, 0.5, 0.5606], ["Si", 0.0006, 0.8341, 0.5615], ["Si", 0.0001, 0.3341, 0.5617], ["C", 0.1667, 0.5, 0.5471], ["C", 0.3333, 0.8333, 0.5471], ["C", 0.1667, 1.0, 0.5471], ["C", 0.3333, 0.3333, 0.5471], ["C", 0.5, 0.6667, 0.5471], ["C", 0.5, 0.1667, 0.5471], ["C", 0.6667, 0.5, 0.5471], ["C", 0.8333, 0.8333, 0.5471], ["C", 0.6667, 1.0, 0.5471], ["C", 0.8333, 0.3333, 0.5471], ["C", 0.0, 0.6667, 0.5471], ["C", 0.0, 0.1667, 0.5471], ["Si", 0.1667, 0.5, 0.5044], ["Si", 0.3333, 0.8333, 0.5044], ["Si", 0.1667, 1.0, 0.5044], ["Si", 0.3333, 0.3333, 0.5044], ["Si", 0.5, 0.6667, 0.5044], ["Si", 0.5, 0.1667, 0.5044], ["Si", 0.6667, 0.5, 0.5044], ["Si", 0.8333, 0.8333, 0.5044], ["Si", 0.6667, 1.0, 0.5044], ["Si", 0.8333, 0.3333, 0.5044], ["Si", 0.0, 0.6667, 0.5044], ["Si", 0.0, 0.1667, 0.5044], ["C", 0.1667, 0.6667, 0.4901], ["C", 0.3333, 0.0, 0.4901], ["C", 0.1667, 0.1667, 0.4901], ["C", 0.3333, 0.5, 0.4901], ["C", 0.5, 0.8333, 0.4901], ["C", 0.5, 0.3333, 0.4901], ["C", 0.6667, 0.6667, 0.4901], ["C", 0.8333, 0.0, 0.4901], ["C", 0.6667, 0.1667, 0.4901], ["C", 0.8333, 0.5, 0.4901], ["C", 0.0, 0.8333, 0.4901], ["C", 0.0, 0.3333, 0.4901], ["Si", 0.1667, 0.6667, 0.4476], ["Si", 0.3333, 0.0, 0.4476], ["Si", 0.1667, 0.1667, 0.4476], ["Si", 0.3333, 0.5, 0.4476], ["Si", 0.5, 0.8333, 0.4476], ["Si", 0.5, 0.3333, 0.4476], ["Si", 0.6667, 0.6667, 0.4476], ["Si", 0.8333, 0.0, 0.4476], ["Si", 0.6667, 0.1667, 0.4476], ["Si", 0.8333, 0.5, 0.4476], ["Si", 0.0, 0.8333, 0.4476], ["Si", 0.0, 0.3333, 0.4476], ["C", 1.0, 0.5, 0.4335], ["C", 0.1667, 0.8333, 0.4335], ["C", 0.0, 0.0, 0.4335], ["C", 0.1667, 0.3333, 0.4335], ["C", 0.3333, 0.6667, 0.4335], ["C", 0.3333, 0.1667, 0.4335], ["C", 0.5, 0.5, 0.4335], ["C", 0.6667, 0.8333, 0.4335], ["C", 0.5, 1.0, 0.4335], ["C", 0.6667, 0.3333, 0.4335], ["C", 0.8333, 0.6667, 0.4335], ["C", 0.8333, 0.1667, 0.4335], ["Si", 1.0, 0.5, 0.3908], ["Si", 0.1667, 0.8333, 0.3908], ["Si", 0.0, 0.0, 0.3908], ["Si", 0.1667, 0.3333, 0.3908], ["Si", 0.3333, 0.6667, 0.3908], ["Si", 0.3333, 0.1667, 0.3908], ["Si", 0.5, 0.5, 0.3908], ["Si", 0.6667, 0.8333, 0.3908], ["Si", 0.5, 1.0, 0.3908], ["Si", 0.6667, 0.3333, 0.3908], ["Si", 0.8333, 0.6667, 0.3908], ["Si", 0.8333, 0.1667, 0.3908], ["C", 0.1667, 0.6667, 0.3766], ["C", 0.3333, 0.0, 0.3766], ["C", 0.1667, 0.1667, 0.3766], ["C", 0.3333, 0.5, 0.3766], ["C", 0.5, 0.8333, 0.3766], ["C", 0.5, 0.3333, 0.3766], ["C", 0.6667, 0.6667, 0.3766], ["C", 0.8333, 0.0, 0.3766], ["C", 0.6667, 0.1667, 0.3766], ["C", 0.8333, 0.5, 0.3766], ["C", 0.0, 0.8333, 0.3766], ["C", 0.0, 0.3333, 0.3766], ["H", 0.1667, 0.6667, 0.3525], ["H", 0.3333, 0.0, 0.3525], ["H", 0.1667, 0.1667, 0.3525], ["H", 0.3333, 0.5, 0.3525], ["H", 0.5, 0.8333, 0.3525], ["H", 0.5, 0.3333, 0.3525], ["H", 0.6667, 0.6667, 0.3525], ["H", 0.8333, 0.0, 0.3525], ["H", 0.6667, 0.1667, 0.3525], ["H", 0.8333, 0.5, 0.3525], ["H", 0.0, 0.8333, 0.3525], ["H", 0.0, 0.3333, 0.3525], ["Si", 0.0041, 0.5018, 0.0026], ["Si", 0.1607, 0.8336, 0.9996], ["Si", 0.0006, 0.9997, 0.0022], ["Si", 0.1674, 0.3314, 0.9998], ["Si", 0.332, 0.669, 0.9969], ["Si", 0.3386, 0.1657, 0.9988], ["Si", 0.4975, 0.4985, 0.9992], ["Si", 0.6654, 0.8353, 0.0023], ["Si", 0.4986, 0.0023, 0.999], ["Si", 0.6735, 0.3409, 0.9991], ["Si", 0.8293, 0.6721, 0.0], ["Si", 0.8328, 0.1676, 0.0013], ["C", 0.1698, 0.6701, 0.0143], ["C", 0.3327, 0.9993, 0.0139], ["C", 0.1699, 0.1664, 0.0135], ["C", 0.3319, 0.5014, 0.0131], ["C", 0.4982, 0.8348, 0.0131], ["C", 0.5026, 0.335, 0.0134], ["C", 0.6617, 0.6666, 0.0142], ["C", 0.8333, 0.0012, 0.0153], ["C", 0.6666, 0.169, 0.0134], ["C", 0.8365, 0.5064, 0.0141], ["C", 0.9961, 0.834, 0.0153], ["C", 0.0005, 0.3314, 0.0146], ["Si", 0.1681, 0.6678, 0.0567], ["Si", 0.3334, 1.0, 0.0564], ["Si", 0.1679, 0.1667, 0.0567], ["Si", 0.333, 0.5006, 0.0562], ["Si", 0.4987, 0.8332, 0.0565], ["Si", 0.5004, 0.3335, 0.0563], ["Si", 0.6656, 0.6662, 0.057], ["Si", 0.8333, 0.0001, 0.0577], ["Si", 0.6662, 0.1671, 0.0565], ["Si", 0.8337, 0.5014, 0.0568], ["Si", 0.9994, 0.8331, 0.0573], ["Si", 0.0003, 0.3328, 0.0572], ["C", 0.1667, 0.5, 0.0708], ["C", 0.3333, 0.8333, 0.0708], ["C", 0.1667, 1.0, 0.0708], ["C", 0.3333, 0.3333, 0.0708], ["C", 0.5, 0.6667, 0.0708], ["C", 0.5, 0.1667, 0.0708], ["C", 0.6667, 0.5, 0.0708], ["C", 0.8333, 0.8333, 0.0708], ["C", 0.6667, 1.0, 0.0708], ["C", 0.8333, 0.3333, 0.0708], ["C", 0.0, 0.6667, 0.0708], ["C", 0.0, 0.1667, 0.0708], ["Si", 0.1667, 0.5, 0.1135], ["Si", 0.3333, 0.8333, 0.1135], ["Si", 0.1667, 1.0, 0.1135], ["Si", 0.3333, 0.3333, 0.1135], ["Si", 0.5, 0.6667, 0.1135], ["Si", 0.5, 0.1667, 0.1135], ["Si", 0.6667, 0.5, 0.1135], ["Si", 0.8333, 0.8333, 0.1135], ["Si", 0.6667, 1.0, 0.1135], ["Si", 0.8333, 0.3333, 0.1135], ["Si", 0.0, 0.6667, 0.1135], ["Si", 0.0, 0.1667, 0.1135], ["C", 0.1667, 0.6667, 0.1278], ["C", 0.3333, 0.0, 0.1278], ["C", 0.1667, 0.1667, 0.1278], ["C", 0.3333, 0.5, 0.1278], ["C", 0.5, 0.8333, 0.1278], ["C", 0.5, 0.3333, 0.1278], ["C", 0.6667, 0.6667, 0.1278], ["C", 0.8333, 0.0, 0.1278], ["C", 0.6667, 0.1667, 0.1278], ["C", 0.8333, 0.5, 0.1278], ["C", 0.0, 0.8333, 0.1278], ["C", 0.0, 0.3333, 0.1278], ["Si", 0.1667, 0.6667, 0.1703], ["Si", 0.3333, 0.0, 0.1703], ["Si", 0.1667, 0.1667, 0.1703], ["Si", 0.3333, 0.5, 0.1703], ["Si", 0.5, 0.8333, 0.1703], ["Si", 0.5, 0.3333, 0.1703], ["Si", 0.6667, 0.6667, 0.1703], ["Si", 0.8333, 0.0, 0.1703], ["Si", 0.6667, 0.1667, 0.1703], ["Si", 0.8333, 0.5, 0.1703], ["Si", 0.0, 0.8333, 0.1703], ["Si", 0.0, 0.3333, 0.1703], ["C", 1.0, 0.5, 0.1844], ["C", 0.1667, 0.8333, 0.1844], ["C", 0.0, 0.0, 0.1844], ["C", 0.1667, 0.3333, 0.1844], ["C", 0.3333, 0.6667, 0.1844], ["C", 0.3333, 0.1667, 0.1844], ["C", 0.5, 0.5, 0.1844], ["C", 0.6667, 0.8333, 0.1844], ["C", 0.5, 1.0, 0.1844], ["C", 0.6667, 0.3333, 0.1844], ["C", 0.8333, 0.6667, 0.1844], ["C", 0.8333, 0.1667, 0.1844], ["Si", 1.0, 0.5, 0.2271], ["Si", 0.1667, 0.8333, 0.2271], ["Si", 0.0, 0.0, 0.2271], ["Si", 0.1667, 0.3333, 0.2271], ["Si", 0.3333, 0.6667, 0.2271], ["Si", 0.3333, 0.1667, 0.2271], ["Si", 0.5, 0.5, 0.2271], ["Si", 0.6667, 0.8333, 0.2271], ["Si", 0.5, 1.0, 0.2271], ["Si", 0.6667, 0.3333, 0.2271], ["Si", 0.8333, 0.6667, 0.2271], ["Si", 0.8333, 0.1667, 0.2271], ["C", 0.1667, 0.6667, 0.2413], ["C", 0.3333, 0.0, 0.2413], ["C", 0.1667, 0.1667, 0.2413], ["C", 0.3333, 0.5, 0.2413], ["C", 0.5, 0.8333, 0.2413], ["C", 0.5, 0.3333, 0.2413], ["C", 0.6667, 0.6667, 0.2413], ["C", 0.8333, 0.0, 0.2413], ["C", 0.6667, 0.1667, 0.2413], ["C", 0.8333, 0.5, 0.2413], ["C", 0.0, 0.8333, 0.2413], ["C", 0.0, 0.3333, 0.2413], ["H", 0.1667, 0.6667, 0.2654], ["H", 0.3333, 0.0, 0.2654], ["H", 0.1667, 0.1667, 0.2654], ["H", 0.3333, 0.5, 0.2654], ["H", 0.5, 0.8333, 0.2654], ["H", 0.5, 0.3333, 0.2654], ["H", 0.6667, 0.6667, 0.2654], ["H", 0.8333, 0.0, 0.2654], ["H", 0.6667, 0.1667, 0.2654], ["H", 0.8333, 0.5, 0.2654], ["H", 0.0, 0.8333, 0.2654], ["H", 0.0, 0.3333, 0.2654], ["Tm", 0.0017, 0.1631, 0.7773], ["Tm", 0.0685, 0.6806, 0.8652], ["N", 0.7273, 0.2404, 0.8941], ["O", 0.6929, 0.3515, 0.9627], ["O", 0.7767, 0.7966, 0.8214], ["O", 0.6692, 0.8096, 0.6538], ["Tm", 0.6644, 0.6025, 0.7893], ["O", 0.5943, 0.2146, 0.8235], ["O", 0.4419, 0.9802, 0.8953], ["O", 0.8315, 0.1448, 0.9636], ["Si", 0.403, 0.9027, 0.861], ["O", 0.9902, 0.5166, 0.6564], ["N", 0.5256, 0.5139, 0.6566], ["Tm", 0.1443, 0.1402, 0.8539], ["O", 0.8472, 0.9869, 0.9162], ["Tm", 0.7579, 0.7095, 0.8642], ["O", 0.5207, 0.6676, 0.7009], ["O", 0.5097, 0.02, 0.6544], ["O", 0.9248, 0.1548, 0.8568], ["Tm", 0.6307, 0.1679, 0.6924], ["Tm", 0.3639, 0.9652, 0.7491], ["O", 0.0262, 0.6644, 0.8177], ["Tm", 0.3845, 0.5712, 0.8571], ["Tm", 0.9526, 0.8536, 0.7263], ["Tm", 0.5182, 0.3206, 0.742], ["O", 0.5814, 0.5273, 0.8427], ["O", 0.7295, 0.4466, 0.7743], ["Tm", 0.9688, 0.5996, 0.7658], ["O", 0.767, 0.6996, 0.7022], ["N", 0.1371, 0.8293, 0.9621], ["O", 0.7067, 0.0147, 0.6981], ["O", 0.0006, 0.4936, 0.9085], ["O", 0.8095, 0.6661, 0.6515], ["Tm", 0.6805, 0.9646, 0.7441], ["O", 0.0822, 0.0776, 0.8085], ["O", 0.9949, 0.8757, 0.8664], ["O", 0.8818, 0.7463, 0.7695], ["O", 0.6835, 0.8558, 0.9637], ["Si", 0.0065, 0.316, 0.8408], ["O", 0.8118, 0.5296, 0.8802], ["O", 0.6078, 0.7427, 0.8884], ["O", 0.4168, 0.6512, 0.8115], ["O", 0.3531, 0.1672, 0.962], ["O", 0.9542, 0.4233, 0.8557], ["Tm", 0.3242, 0.4599, 0.683], ["Si", 0.108, 0.4421, 0.7454], ["O", 0.6755, 0.3735, 0.7055], ["Tm", 0.9556, 0.6259, 0.9417], ["O", 0.4562, 0.8695, 0.7764], ["Tm", 0.0455, 0.9399, 0.9179], ["Tm", 0.1616, 0.4782, 0.9346], ["O", 0.1323, 0.0329, 0.7041], ["O", 0.4046, 0.1477, 0.7803], ["O", 0.1059, 0.7807, 0.908], ["Tm", 0.0154, 0.8577, 0.8072], ["Tm", 0.7318, 0.0458, 0.8821], ["O", 0.8174, 0.6802, 0.9633], ["Tm", 0.5214, 0.6665, 0.9328], ["Si", 0.8604, 0.4036, 0.8868], ["N", 0.3283, 0.9562, 0.8324], ["Tm", 0.6184, 0.8627, 0.8084], ["O", 0.6292, 0.7653, 0.7653], ["Tm", 0.2646, 0.7423, 0.8053], ["Si", 0.8336, 0.0018, 0.9517], ["O", 0.176, 0.5909, 0.7675], ["Tm", 0.57, 0.1965, 0.9307], ["Tm", 0.8428, 0.5493, 0.6855], ["O", 0.9324, 0.3726, 0.7495], ["O", 0.1685, 0.324, 0.9626], ["Tm", 0.1765, 0.682, 0.6895], ["N", 0.1852, 0.5001, 0.7119], ["O", 0.3255, 0.6592, 0.6552], ["O", 0.0043, 0.6728, 0.7181], ["O", 0.3242, 0.1636, 0.6563], ["O", 0.5684, 0.9408, 0.8495], ["O", 0.3662, 0.2211, 0.8391], ["Tm", 0.333, 0.3064, 0.9305], ["O", 0.8289, 0.1891, 0.6554], ["O", 0.4096, 0.1073, 0.7089], ["Tm", 0.7439, 0.2543, 0.784], ["O", 0.3468, 0.3022, 0.7081], ["O", 0.9622, 0.312, 0.8065], ["N", 0.3365, 0.6746, 0.9568], ["O", 0.9782, 0.9988, 0.9642], ["Tm", 0.9537, 0.1288, 0.6855], ["Tm", 0.3111, 0.8484, 0.9342], ["N", 0.2884, 0.718, 0.8624], ["O", 0.487, 0.4797, 0.7611], ["O", 0.3388, 0.4959, 0.9078], ["O", 0.0143, 0.4957, 0.9661], ["O", 0.1761, 0.3677, 0.848], ["O", 0.7669, 0.0615, 0.7864], ["O", 0.1742, 0.3497, 0.7604], ["O", 0.6179, 0.1367, 0.7438], ["O", 0.4958, 0.0052, 0.9616], ["O", 0.9123, 0.0346, 0.7355], ["Si", 0.2934, 0.1442, 0.6928], ["O", 0.144, 0.3097, 0.6557], ["Tm", 0.5783, 0.3426, 0.8609], ["Tm", 0.4064, 0.6199, 0.7532], ["Tm", 0.5105, 0.8442, 0.6784], ["O", 0.4927, 0.4969, 0.962], ["O", 0.1777, 0.1415, 0.9021], ["O", 0.4995, 0.315, 0.9048], ["O", 0.1623, 0.8442, 0.7726], ["Si", 0.6457, 0.6658, 0.6756], ["Si", 0.4158, 0.1278, 0.8167], ["O", 0.3753, 0.8255, 0.7145], ["O", 0.1703, 0.8257, 0.6558], ["O", 0.9732, 0.9982, 0.6547]]}, "structure_after_r2scan": {"lattice_angstrom": [[9.228, 5.328, 0.0], [-9.228, 5.328, 0.0], [0.0, 0.0, 44.351]], "sites_fractional": [["Si", 0.0014, 0.5014, 0.6189], ["Si", 0.1668, 0.8295, 0.6198], ["Si", 0.9976, 0.9993, 0.62], ["Si", 0.1639, 0.3277, 0.6178], ["Si", 0.3306, 0.6614, 0.6176], ["Si", 0.328, 0.1596, 0.6193], ["Si", 0.5076, 0.5022, 0.6185], ["Si", 0.6703, 0.8297, 0.616], ["Si", 0.4998, 0.0031, 0.6179], ["Si", 0.665, 0.3334, 0.6092], ["Si", 0.8313, 0.6697, 0.6153], ["Si", 0.8351, 0.1735, 0.6186], ["C", 0.1664, 0.6646, 0.6036], ["C", 0.3323, 0.9981, 0.6043], ["C", 0.1656, 0.1627, 0.604], ["C", 0.3344, 0.4963, 0.6044], ["C", 0.5008, 0.8334, 0.6049], ["C", 0.4954, 0.3288, 0.6041], ["C", 0.6664, 0.6659, 0.6009], ["C", 0.8326, 0.0028, 0.6045], ["C", 0.667, 0.1673, 0.603], ["C", 0.8335, 0.5005, 0.6034], ["C", 0.0017, 0.8346, 0.6044], ["C", 0.001, 0.3354, 0.6038], ["Si", 0.1667, 0.6659, 0.5615], ["Si", 0.3322, 0.9991, 0.5617], ["Si", 0.1661, 0.165, 0.5616], ["Si", 0.3335, 0.4994, 0.5617], ["Si", 0.4995, 0.833, 0.5616], ["Si", 0.4979, 0.3322, 0.5605], ["Si", 0.6662, 0.6668, 0.56], ["Si", 0.834, 0.0009, 0.5616], ["Si", 0.6668, 0.166, 0.5601], ["Si", 0.8343, 0.5005, 0.5602], ["Si", 0.001, 0.8348, 0.5618], ["Si", 0.0009, 0.334, 0.5614], ["C", 0.1667, 0.5, 0.5471], ["C", 0.3333, 0.8333, 0.5471], ["C", 0.1667, 1.0, 0.5471], ["C", 0.3333, 0.3333, 0.5471], ["C", 0.5, 0.6667, 0.5471], ["C", 0.5, 0.1667, 0.5471], ["C", 0.6667, 0.5, 0.5471], ["C", 0.8333, 0.8333, 0.5471], ["C", 0.6667, 1.0, 0.5471], ["C", 0.8333, 0.3333, 0.5471], ["C", 0.0, 0.6667, 0.5471], ["C", 0.0, 0.1667, 0.5471], ["Si", 0.1667, 0.5, 0.5044], ["Si", 0.3333, 0.8333, 0.5044], ["Si", 0.1667, 1.0, 0.5044], ["Si", 0.3333, 0.3333, 0.5044], ["Si", 0.5, 0.6667, 0.5044], ["Si", 0.5, 0.1667, 0.5044], ["Si", 0.6667, 0.5, 0.5044], ["Si", 0.8333, 0.8333, 0.5044], ["Si", 0.6667, 1.0, 0.5044], ["Si", 0.8333, 0.3333, 0.5044], ["Si", 0.0, 0.6667, 0.5044], ["Si", 0.0, 0.1667, 0.5044], ["C", 0.1667, 0.6667, 0.4901], ["C", 0.3333, 0.0, 0.4901], ["C", 0.1667, 0.1667, 0.4901], ["C", 0.3333, 0.5, 0.4901], ["C", 0.5, 0.8333, 0.4901], ["C", 0.5, 0.3333, 0.4901], ["C", 0.6667, 0.6667, 0.4901], ["C", 0.8333, 0.0, 0.4901], ["C", 0.6667, 0.1667, 0.4901], ["C", 0.8333, 0.5, 0.4901], ["C", 0.0, 0.8333, 0.4901], ["C", 0.0, 0.3333, 0.4901], ["Si", 0.1667, 0.6667, 0.4476], ["Si", 0.3333, 0.0, 0.4476], ["Si", 0.1667, 0.1667, 0.4476], ["Si", 0.3333, 0.5, 0.4476], ["Si", 0.5, 0.8333, 0.4476], ["Si", 0.5, 0.3333, 0.4476], ["Si", 0.6667, 0.6667, 0.4476], ["Si", 0.8333, 0.0, 0.4476], ["Si", 0.6667, 0.1667, 0.4476], ["Si", 0.8333, 0.5, 0.4476], ["Si", 0.0, 0.8333, 0.4476], ["Si", 0.0, 0.3333, 0.4476], ["C", 1.0, 0.5, 0.4335], ["C", 0.1667, 0.8333, 0.4335], ["C", 0.0, 0.0, 0.4335], ["C", 0.1667, 0.3333, 0.4335], ["C", 0.3333, 0.6667, 0.4335], ["C", 0.3333, 0.1667, 0.4335], ["C", 0.5, 0.5, 0.4335], ["C", 0.6667, 0.8333, 0.4335], ["C", 0.5, 1.0, 0.4335], ["C", 0.6667, 0.3333, 0.4335], ["C", 0.8333, 0.6667, 0.4335], ["C", 0.8333, 0.1667, 0.4335], ["Si", 1.0, 0.5, 0.3908], ["Si", 0.1667, 0.8333, 0.3908], ["Si", 0.0, 0.0, 0.3908], ["Si", 0.1667, 0.3333, 0.3908], ["Si", 0.3333, 0.6667, 0.3908], ["Si", 0.3333, 0.1667, 0.3908], ["Si", 0.5, 0.5, 0.3908], ["Si", 0.6667, 0.8333, 0.3908], ["Si", 0.5, 1.0, 0.3908], ["Si", 0.6667, 0.3333, 0.3908], ["Si", 0.8333, 0.6667, 0.3908], ["Si", 0.8333, 0.1667, 0.3908], ["C", 0.1667, 0.6667, 0.3766], ["C", 0.3333, 0.0, 0.3766], ["C", 0.1667, 0.1667, 0.3766], ["C", 0.3333, 0.5, 0.3766], ["C", 0.5, 0.8333, 0.3766], ["C", 0.5, 0.3333, 0.3766], ["C", 0.6667, 0.6667, 0.3766], ["C", 0.8333, 0.0, 0.3766], ["C", 0.6667, 0.1667, 0.3766], ["C", 0.8333, 0.5, 0.3766], ["C", 0.0, 0.8333, 0.3766], ["C", 0.0, 0.3333, 0.3766], ["H", 0.1667, 0.6667, 0.3525], ["H", 0.3333, 0.0, 0.3525], ["H", 0.1667, 0.1667, 0.3525], ["H", 0.3333, 0.5, 0.3525], ["H", 0.5, 0.8333, 0.3525], ["H", 0.5, 0.3333, 0.3525], ["H", 0.6667, 0.6667, 0.3525], ["H", 0.8333, 0.0, 0.3525], ["H", 0.6667, 0.1667, 0.3525], ["H", 0.8333, 0.5, 0.3525], ["H", 0.0, 0.8333, 0.3525], ["H", 0.0, 0.3333, 0.3525], ["Si", 0.003, 0.4999, 0.0011], ["Si", 0.1671, 0.8323, 0.0001], ["Si", 0.9972, 0.0, 0.0037], ["Si", 0.1678, 0.33, 0.9998], ["Si", 0.3347, 0.6684, 0.997], ["Si", 0.3312, 0.1627, 0.0002], ["Si", 0.4991, 0.4983, 1.0], ["Si", 0.6661, 0.8356, 0.0028], ["Si", 0.4989, 0.0021, 0.9989], ["Si", 0.6689, 0.3378, 1.0], ["Si", 0.8307, 0.67, 0.9997], ["Si", 0.8306, 0.1673, 0.0017], ["C", 0.1691, 0.6663, 0.0143], ["C", 0.334, 0.9998, 0.0144], ["C", 0.1661, 0.1649, 0.0149], ["C", 0.3328, 0.5005, 0.0133], ["C", 0.4991, 0.8349, 0.0134], ["C", 0.4985, 0.3322, 0.0139], ["C", 0.6642, 0.6673, 0.0143], ["C", 0.8315, 0.0015, 0.016], ["C", 0.6656, 0.168, 0.014], ["C", 0.836, 0.5041, 0.0139], ["C", 0.9991, 0.8342, 0.0147], ["C", 0.9999, 0.331, 0.014], ["Si", 0.1678, 0.6668, 0.0564], ["Si", 0.3337, 0.9999, 0.0566], ["Si", 0.1672, 0.1667, 0.0572], ["Si", 0.3329, 0.5004, 0.0561], ["Si", 0.4987, 0.833, 0.0564], ["Si", 0.4993, 0.3325, 0.0565], ["Si", 0.666, 0.6663, 0.0569], ["Si", 0.8328, 0.0003, 0.058], ["Si", 0.6661, 0.1667, 0.0567], ["Si", 0.834, 0.5012, 0.0565], ["Si", 1.0, 0.8328, 0.0569], ["Si", 0.0002, 0.333, 0.0568], ["C", 0.1667, 0.5, 0.0708], ["C", 0.3333, 0.8333, 0.0708], ["C", 0.1667, 1.0, 0.0708], ["C", 0.3333, 0.3333, 0.0708], ["C", 0.5, 0.6667, 0.0708], ["C", 0.5, 0.1667, 0.0708], ["C", 0.6667, 0.5, 0.0708], ["C", 0.8333, 0.8333, 0.0708], ["C", 0.6667, 1.0, 0.0708], ["C", 0.8333, 0.3333, 0.0708], ["C", 0.0, 0.6667, 0.0708], ["C", 0.0, 0.1667, 0.0708], ["Si", 0.1667, 0.5, 0.1135], ["Si", 0.3333, 0.8333, 0.1135], ["Si", 0.1667, 1.0, 0.1135], ["Si", 0.3333, 0.3333, 0.1135], ["Si", 0.5, 0.6667, 0.1135], ["Si", 0.5, 0.1667, 0.1135], ["Si", 0.6667, 0.5, 0.1135], ["Si", 0.8333, 0.8333, 0.1135], ["Si", 0.6667, 1.0, 0.1135], ["Si", 0.8333, 0.3333, 0.1135], ["Si", 0.0, 0.6667, 0.1135], ["Si", 0.0, 0.1667, 0.1135], ["C", 0.1667, 0.6667, 0.1278], ["C", 0.3333, 0.0, 0.1278], ["C", 0.1667, 0.1667, 0.1278], ["C", 0.3333, 0.5, 0.1278], ["C", 0.5, 0.8333, 0.1278], ["C", 0.5, 0.3333, 0.1278], ["C", 0.6667, 0.6667, 0.1278], ["C", 0.8333, 0.0, 0.1278], ["C", 0.6667, 0.1667, 0.1278], ["C", 0.8333, 0.5, 0.1278], ["C", 0.0, 0.8333, 0.1278], ["C", 0.0, 0.3333, 0.1278], ["Si", 0.1667, 0.6667, 0.1703], ["Si", 0.3333, 0.0, 0.1703], ["Si", 0.1667, 0.1667, 0.1703], ["Si", 0.3333, 0.5, 0.1703], ["Si", 0.5, 0.8333, 0.1703], ["Si", 0.5, 0.3333, 0.1703], ["Si", 0.6667, 0.6667, 0.1703], ["Si", 0.8333, 0.0, 0.1703], ["Si", 0.6667, 0.1667, 0.1703], ["Si", 0.8333, 0.5, 0.1703], ["Si", 0.0, 0.8333, 0.1703], ["Si", 0.0, 0.3333, 0.1703], ["C", 1.0, 0.5, 0.1844], ["C", 0.1667, 0.8333, 0.1844], ["C", 0.0, 0.0, 0.1844], ["C", 0.1667, 0.3333, 0.1844], ["C", 0.3333, 0.6667, 0.1844], ["C", 0.3333, 0.1667, 0.1844], ["C", 0.5, 0.5, 0.1844], ["C", 0.6667, 0.8333, 0.1844], ["C", 0.5, 1.0, 0.1844], ["C", 0.6667, 0.3333, 0.1844], ["C", 0.8333, 0.6667, 0.1844], ["C", 0.8333, 0.1667, 0.1844], ["Si", 1.0, 0.5, 0.2271], ["Si", 0.1667, 0.8333, 0.2271], ["Si", 0.0, 0.0, 0.2271], ["Si", 0.1667, 0.3333, 0.2271], ["Si", 0.3333, 0.6667, 0.2271], ["Si", 0.3333, 0.1667, 0.2271], ["Si", 0.5, 0.5, 0.2271], ["Si", 0.6667, 0.8333, 0.2271], ["Si", 0.5, 1.0, 0.2271], ["Si", 0.6667, 0.3333, 0.2271], ["Si", 0.8333, 0.6667, 0.2271], ["Si", 0.8333, 0.1667, 0.2271], ["C", 0.1667, 0.6667, 0.2413], ["C", 0.3333, 0.0, 0.2413], ["C", 0.1667, 0.1667, 0.2413], ["C", 0.3333, 0.5, 0.2413], ["C", 0.5, 0.8333, 0.2413], ["C", 0.5, 0.3333, 0.2413], ["C", 0.6667, 0.6667, 0.2413], ["C", 0.8333, 0.0, 0.2413], ["C", 0.6667, 0.1667, 0.2413], ["C", 0.8333, 0.5, 0.2413], ["C", 0.0, 0.8333, 0.2413], ["C", 0.0, 0.3333, 0.2413], ["H", 0.1667, 0.6667, 0.2654], ["H", 0.3333, 0.0, 0.2654], ["H", 0.1667, 0.1667, 0.2654], ["H", 0.3333, 0.5, 0.2654], ["H", 0.5, 0.8333, 0.2654], ["H", 0.5, 0.3333, 0.2654], ["H", 0.6667, 0.6667, 0.2654], ["H", 0.8333, 0.0, 0.2654], ["H", 0.6667, 0.1667, 0.2654], ["H", 0.8333, 0.5, 0.2654], ["H", 0.0, 0.8333, 0.2654], ["H", 0.0, 0.3333, 0.2654], ["Tm", 0.0374, 0.171, 0.7766], ["Tm", 0.1249, 0.7276, 0.865], ["N", 0.7889, 0.2788, 0.8928], ["O", 0.6769, 0.3434, 0.9639], ["O", 0.8022, 0.8012, 0.8193], ["O", 0.6735, 0.8065, 0.6532], ["Tm", 0.6874, 0.6003, 0.7892], ["O", 0.6407, 0.203, 0.8269], ["O", 0.5169, 0.0067, 0.8964], ["O", 0.8228, 0.1442, 0.9634], ["Si", 0.4581, 0.9013, 0.8652], ["O", 0.9917, 0.5148, 0.6553], ["N", 0.5337, 0.5091, 0.6558], ["Tm", 0.1815, 0.1324, 0.854], ["O", 0.8407, 0.9984, 0.9158], ["Tm", 0.8007, 0.7174, 0.862], ["O", 0.5252, 0.6596, 0.7001], ["O", 0.5202, 0.0222, 0.6542], ["O", 0.9807, 0.1679, 0.8559], ["Tm", 0.6576, 0.173, 0.6918], ["Tm", 0.3844, 0.9629, 0.7471], ["O", 0.0671, 0.6729, 0.8168], ["Tm", 0.4264, 0.5824, 0.8612], ["Tm", 0.9671, 0.8525, 0.7253], ["Tm", 0.5448, 0.3177, 0.743], ["O", 0.6247, 0.5284, 0.8403], ["O", 0.7503, 0.4428, 0.7742], ["Tm", 0.9935, 0.5998, 0.7654], ["O", 0.7752, 0.7014, 0.7016], ["N", 0.1621, 0.8294, 0.9622], ["O", 0.722, 0.0111, 0.6968], ["O", 0.0527, 0.5401, 0.9068], ["O", 0.8122, 0.6679, 0.6512], ["Tm", 0.709, 0.9681, 0.7435], ["O", 0.1259, 0.0872, 0.806], ["O", 0.0433, 0.8834, 0.8549], ["O", 0.9034, 0.7422, 0.7681], ["O", 0.687, 0.8585, 0.9643], ["Si", 0.0633, 0.3295, 0.8399], ["O", 0.8649, 0.5534, 0.8751], ["O", 0.6319, 0.6991, 0.8897], ["O", 0.4403, 0.6641, 0.816], ["O", 0.3143, 0.1505, 0.963], ["O", 0.0222, 0.4435, 0.8555], ["Tm", 0.3319, 0.4458, 0.6828], ["Si", 0.1269, 0.4392, 0.7427], ["O", 0.6902, 0.3755, 0.7046], ["Tm", 0.9763, 0.6455, 0.9393], ["O", 0.4833, 0.8645, 0.7725], ["Tm", 0.1284, 0.9921, 0.9346], ["Tm", 0.1794, 0.4796, 0.9348], ["O", 0.172, 0.9974, 0.7074], ["O", 0.4519, 0.1399, 0.7831], ["O", 0.1246, 0.8234, 0.9077], ["Tm", 0.041, 0.8632, 0.8054], ["Tm", 0.7829, 0.0819, 0.8789], ["O", 0.8276, 0.681, 0.963], ["Tm", 0.5413, 0.6699, 0.9336], ["Si", 0.922, 0.4381, 0.8838], ["N", 0.3837, 0.942, 0.8346], ["Tm", 0.645, 0.8655, 0.808], ["O", 0.6537, 0.7641, 0.7646], ["Tm", 0.2926, 0.7421, 0.802], ["Si", 0.832, 0.0044, 0.9512], ["O", 0.2055, 0.5953, 0.7625], ["Tm", 0.6275, 0.1956, 0.9296], ["Tm", 0.8533, 0.5543, 0.6854], ["O", 0.9549, 0.3698, 0.7513], ["O", 0.172, 0.3201, 0.963], ["Tm", 0.1821, 0.673, 0.6887], ["N", 0.1627, 0.4674, 0.7064], ["O", 0.3326, 0.6564, 0.6547], ["O", 0.0144, 0.6677, 0.7179], ["O", 0.3275, 0.1561, 0.6563], ["O", 0.6132, 0.9142, 0.8538], ["O", 0.4079, 0.2038, 0.8413], ["Tm", 0.3806, 0.3195, 0.9295], ["O", 0.8337, 0.1981, 0.6549], ["O", 0.4443, 0.114, 0.7077], ["Tm", 0.7731, 0.254, 0.784], ["O", 0.3485, 0.2849, 0.7082], ["O", 0.0035, 0.3165, 0.8064], ["N", 0.3485, 0.6747, 0.9575], ["O", 0.9743, 0.0039, 0.9657], ["Tm", 0.9675, 0.1498, 0.6851], ["Tm", 0.3341, 0.8446, 0.9307], ["N", 0.3359, 0.7349, 0.8784], ["O", 0.512, 0.4816, 0.7593], ["O", 0.3592, 0.492, 0.9093], ["O", 0.0138, 0.4965, 0.9643], ["O", 0.231, 0.3751, 0.8464], ["O", 0.7985, 0.0642, 0.7858], ["O", 0.2059, 0.3584, 0.7577], ["O", 0.649, 0.1416, 0.7427], ["O", 0.4988, 0.0063, 0.9615], ["O", 0.9435, 0.046, 0.7331], ["Si", 0.3125, 0.1314, 0.6931], ["O", 0.1531, 0.3106, 0.6542], ["Tm", 0.6214, 0.3467, 0.8613], ["Tm", 0.4362, 0.6263, 0.7495], ["Tm", 0.5178, 0.8429, 0.6777], ["O", 0.5038, 0.4988, 0.9629], ["O", 0.2142, 0.1547, 0.9025], ["O", 0.5404, 0.3071, 0.9054], ["O", 0.1919, 0.8448, 0.772], ["Si", 0.6553, 0.6634, 0.6743], ["Si", 0.4621, 0.1148, 0.8195], ["O", 0.3796, 0.8099, 0.7137], ["O", 0.1729, 0.8193, 0.6556], ["O", 0.9858, 0.0073, 0.6562]]}, "definitions": "The barrier for holes is the channel's valence edge less the insulator's, and that for electrons is the insulator's conduction edge less the channel's. By our own rule, the glass's valence edge passes over one filled level for every 20 anions, which in oxides usually puts it 0.2 to 0.7 eV under the highest, and with nitrogen can put it further. Its conduction edge passes over up to as many empty levels that are spread over fewer than ten atoms.", "run_times": ["r²SCAN and HSE06 on the channel's crystal in our DFT code (8 atoms): 8 s on 16 vCPUs (Intel Xeon).", "melt, quench and vibrations of the glass with PET-MAD, 6 runs (101 atoms): 1,904 to 4,899 s each on 4 vCPUs (AMD EPYC).", "r²SCAN relaxation of the glass in our DFT code, 6 runs (101 atoms): 427 to 853 s each on 16 vCPUs (Intel Xeon).", "levels of the glass in our DFT code, once with HSE06 and twice with dielectric-dependent PBE0, 6 runs (101 atoms): 303 to 418 s each on 16 vCPUs (Intel Xeon).", "melt and quench of the insulator on the channel with PET-MAD, 10 runs (278 atoms): 1,400 to 1,876 s each on 16 vCPUs (AMD EPYC).", "r²SCAN relaxation of the stack in our DFT code, 10 runs (374 atoms): 237 to 571 s each on 16 vCPUs (Intel Xeon)."]}